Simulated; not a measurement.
{"formula": "CuZn2AlS4", "space_group": "I-42m", "property": "point defect", "of": {"defect": "Cu vacancy"}, "method": {"name": "r²SCAN supercell at one k-point, searched from several starting structures in PBEsol, corrected for its size, and set against HSE06's band edges", "program": "VASP 6.6.1, with our DFT code for the band edges and the permittivity, and pydefect 0.10.1 for the correction", "known_error": "This sort of defect wasn't checked systematically, but donors' levels deeper than 0.1 eV were 0.4 eV from measured ones on average, and anion vacancies' 0.6 eV; formation energies were 0.5 eV off for Schottky and Frenkel pairs, nearly all in halides, and a like calculation of neutral oxygen vacancies was 0.8 eV off."}, "notes": ["Charges from +1 to −1 were calculated, in a supercell of 48 atoms whose images lie 10.0 Å apart. There, at one mean-value k-point, away from Γ, VASP relaxed seven defect structures with PBEsol, and then, with r²SCAN, the best at each charge that the defect held. A relaxation stops, often at its first step in the second functional, once it is predicted to gain under 4 meV more in the first or 8 meV in the second, and that gain is counted. One that runs out of steps may have up to 50 meV left. The size correction (after Kumagai and Oba) uses a static permittivity of 8.3.", "The remaining notes are on the crystal's structure and ground state.", "r²SCAN puts Cu's and Ag's filled d levels too high, so such a compound's gap is typically 0.6 to 1.1 eV too narrow, and can close."], "caution": "Some of these results are doubtful; see the notes after them.", "structure": {"cell": {"a": 5.343, "c": 10.63}, "sites": [["Cu", "2a", 0, 0, 0], ["Zn", "4d", 0, 0.5, 0.25], ["Al", "2b", 0, 0, 0.5], ["S", "8i", 0.2463, 0.2463, 0.3786]], "relaxed_in": "r²SCAN", "starting_structure": "a calculated one, made by putting other elements into a structure from the Materials Project or the Crystallography Open Database and relaxing it with the learned potential PET-OMat"}, "values": {"host_band_gap_eV": 3.08, "stable_charges": [0, -1], "transition_levels": [{"charges": "0/-1", "above_valence_band_eV": 0.18, "below_conduction_band_eV": 2.9, "kind": "shallow acceptor"}], "formation_energy_with_fermi_level_at_valence_band_top_eV": {"+1": 1.86, "0": 1.09, "-1": 1.27}, "formation_energy_with_fermi_level_in_mid_gap_eV": -0.27, "growth_for_these_energies": {"favours_the_defect": "most", "chemical_potentials_from_elements_at_0_K_eV": {"Cu": -0.65}, "in_equilibrium_with": ["elemental S", "solid ZnS from the Materials Project", "solid ZnAl₂S₄ from the Materials Project"]}, "opposite_growth": {"chemical_potentials_from_elements_at_0_K_eV": {"Cu": 0.0}, "in_equilibrium_with": ["elemental Cu"], "adds_to_formation_energy_eV": 0.65}}, "ground_state": {"method": "r²SCAN", "program": "our DFT code", "energy_above_hull_meV_per_atom": 1, "magnetic_order": "none"}, "notes_on_the_results": {"notes": ["Aligned by the mean electrostatic potential, HSE06's valence-band top lies 0.75 eV below r²SCAN's, and its conduction-band bottom 0.12 eV above r²SCAN's, whose gap is 2.21 eV with the supercell's settings. Unless it is said below, a deep level stays put while those edges move, so its depth changes by that edge's shift.", "The level (0/−1) is shallow: no deeper state of its hole was found by a search that began in PBEsol, and a hydrogen-like model with a calculated band mass of 0.93 free-electron masses binds it by roughly 0.18 eV. No positive state was found to be stable in the gap (though the crossing (+1/−1) lies only 0.29 eV inside the valence band).", "At a charge of −1, its 4 nearest S (at first 2.31 Å away) move about 0.05 Å inwards.", "At a charge of +1 it or the atoms near it can rearrange, but the best such structure that was found misses being stable by 0.76 eV where it comes nearest: its 4 nearest S (at first 2.31 Å away) move by up to 0.5 Å inwards.", "With the Fermi level less than 1.81 eV below the conduction-band bottom its energy is below zero, so it would form until it had pushed the Fermi level back.", "HSE06 often makes so wide a gap too narrow, by a few tenths of an eV or, in the widest, by over 2 eV, so levels may lie further from one edge or both than is given, and one just inside the true gap may be missed. The edges' error also passes into the formation energies of charged states, and of those with a shallow or localised carrier."]}, "run_times": {"this_property": ["Our DFT code, r²SCAN single point (8 atoms, 75 k-points): 4 s on 4 vCPUs (AMD EPYC).", "Our DFT code, HSE06 single point (8 atoms, 75 k-points): 24 s on 16 vCPUs (AMD EPYC).", "Our DFT code, r²SCAN single point with band energies (8 atoms, 147 k-points, bands at 4 k-points): 7 s on 4 vCPUs (AMD EPYC).", "Our DFT code, r²SCAN DFPT Γ-point phonons, permittivity and Born charges with their ground state (8 atoms, 5×5×5 k-mesh, further k-points of its own for the field's response): 45 s on 4 vCPUs (AMD EPYC 9R45).", "pydefect, finite-size charge corrections, 6 runs: 2 to 3 s each on 4 vCPUs (AMD EPYC), summing to 15 s.", "Its runs, timed or not, include those on the perfect crystal, and any on an element, but not those behind its hull of competing phases."]}}